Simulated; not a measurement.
{"formula": "Ca2SnS3", "space_group": "Immm", "property": "band gap", "method": {"name": "HSE06, without phonons or spin–orbit coupling, but for the values that name the coupling", "program": "dft", "known_error": "In our tests on 150 semiconductors to which it gave 1 to 4 eV, HSE06 missed the measured gap by 0.3 eV on average, and was up to about 1 eV too narrow in ionic ones."}, "notes": ["The change that spin–orbit coupling makes to the gap is from HSE06 made self-consistent with it.", "Coordinates of k are in the reciprocal axes of the conventional cell."], "structure": {"cell": {"a": 4.057, "b": 5.744, "c": 12.265}, "sites": [["Ca", "4i", 0, 0, 0.3345], ["Sn", "2a", 0, 0, 0], ["S", "2d", 0.5, 0, 0.5], ["S", "4j", 0.5, 0, 0.1721]], "relaxed_in": "r²SCAN", "starting_structure": "a calculated one from the Alexandria database"}, "values": {"band_gap_eV": 1.95, "gap_type": "indirect", "valence_top_at": "zone-boundary point k = (0, 0.5, 0.5)", "conduction_bottom_at": "zone-boundary point k = (0.5, 0.5, 0)", "least_direct_gap_eV": 1.98, "least_direct_gap_at": "zone-boundary point k = (0, 0.5, 0.5)", "band_gap_with_spin_orbit_eV": 1.91, "gap_type_with_spin_orbit": "indirect, but nearly direct", "least_direct_gap_with_spin_orbit_eV": 1.92}, "ground_state": {"method": "r²SCAN", "program": "dft", "energy_above_hull_meV_per_atom": 54, "band_gap_eV": 1.65, "band_gap_with_spin_orbit_eV": 1.6, "magnetic_order": "none"}, "run_times": {"this_property": ["HSE06 single point with band energies, 2 runs (6 atoms): 8 s (32 k-points, bands at 1 k-point) and 13 s (72 k-points, bands at 6 k-points) on 16 vCPUs (AMD EPYC).", "HSE06+SOC single point with band energies (6 atoms, 32 k-points, bands at 1 k-point): 43 s on 16 vCPUs (AMD EPYC).", "Together these used 17 vCPU-minutes."]}}